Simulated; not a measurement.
{"formula": "Na2ZrSi2O7", "space_group": "P-1", "property": "Seebeck coefficient against doping and temperature", "of": {"carriers": "holes"}, "method": {"name": "Boltzmann equation at a constant relaxation time, on HSE06's bands with spin–orbit coupling, as our own script fitted them to its levels and r²SCAN's", "program": "The DFT code and BoltzTraP2 26.3.1", "known_error": "In our only tests with gaps over 1 eV in r²SCAN, on three oxides and TiCoSb, whose gaps reach 2.2 eV, it fell short of all 14 measured coefficients, typically by a third. Our checks add no k-points between the lines that a note describes, so a value can occasionally be off by several times what they show, above all where many bands cross near an edge, as in a supercell."}, "notes": ["Each mass is that of one parabolic band with as many holes and the same conductivity or Seebeck coefficient.", "The values without an axis are for grains of all orientations side by side. In so low a symmetry the axes are the conductivity's principal ones, which are found anew at each doping and temperature.", "While one sign of carrier conducts, the coefficient depends on how the relaxation time changes with energy, and not on its length. The second set of values has scattering in proportion to the density of states, which in doped crystals missed measurements by more, nearly always falling short, and sometimes had the wrong sign.", "Doping only moves the Fermi level in the static crystal's bands, which is crude at 10²¹ per cm³. Phonon drag and polarons are left out, and whether the crystal can be so doped or so heated isn't calculated.", "The remaining notes are on the crystal's structure and ground state.", "The gap in r²SCAN is typically 20 to 30% too narrow, by our tests."], "caution": "Some of these results are doubtful; see the notes after them.", "structure": {"cell": {"a": 5.436, "b": 6.579, "c": 8.836, "alpha": 71.28, "beta": 87.13, "gamma": 85.51}, "sites": [["Na", "2i", 0.2426, 0.382, 0.1009], ["Na", "2i", 0.2624, 0.153, 0.5052], ["Zr", "2i", 0.2824, 0.791, 0.2714], ["Si", "2i", 0.1806, 0.5618, 0.664], ["Si", "2i", 0.2737, 0.8509, 0.8542], ["O", "2i", 0.0327, 0.0083, 0.7943], ["O", "2i", 0.1036, 0.5042, 0.3235], ["O", "2i", 0.215, 0.6156, 0.8339], ["O", "2i", 0.2084, 0.7801, 0.5137], ["O", "2i", 0.3358, 0.7812, 0.0412], ["O", "2i", 0.3817, 0.3719, 0.6607], ["O", "2i", 0.4781, 0.0691, 0.2521]], "relaxed_in": "r²SCAN", "starting_structure": "a measured one from the Crystallography Open Database"}, "values": {"net_doping_per_cm3": [1e+18, 1e+19, 1e+20, 1e+21], "seebeck_coefficient_microvolt_per_K": {"300 K": [671, 472, 277, 100], "600 K": [747, 549, 351, 160], "900 K": [794, 596, 398, 204]}, "seebeck_coefficient_with_scattering_by_density_of_states_microvolt_per_K": {"300 K": [625, 427, 233, 66], "600 K": [700, 501, 304, 112], "900 K": [744, 545, 347, 152]}, "seebeck_coefficient_by_axis_microvolt_per_K": {"best conducting": {"300 K": [666, 468, 273, 94], "600 K": [737, 538, 340, 147], "900 K": [780, 582, 384, 192]}, "second": {"300 K": [684, 486, 290, 112], "600 K": [762, 564, 366, 174], "900 K": [804, 606, 408, 210]}, "third": {"300 K": [644, 446, 249, 74], "600 K": [740, 542, 345, 171], "900 K": [818, 620, 423, 240]}}, "conductivity_over_relaxation_time_1e18_per_ohm_m_s": {"300 K": [0.008, 0.08, 0.8, 7.2], "600 K": [0.0064, 0.064, 0.64, 5.7], "900 K": [0.0048, 0.048, 0.48, 4.3]}, "conductivity_over_relaxation_time_by_axis_1e18_per_ohm_m_s": {"best conducting": {"300 K": [0.013, 0.13, 1.3, 11], "600 K": [0.01, 0.1, 0.98, 8.5], "900 K": [0.0071, 0.071, 0.7, 6.2]}, "second": {"300 K": [0.0086, 0.086, 0.86, 8.6], "600 K": [0.0077, 0.077, 0.77, 7.2], "900 K": [0.0062, 0.062, 0.61, 5.7]}, "third": {"300 K": [0.0024, 0.023, 0.23, 1.6], "600 K": [0.0016, 0.016, 0.15, 1.3], "900 K": [0.0012, 0.012, 0.12, 1.1]}}, "fermi_level_below_the_valence_band_top_eV": {"300 K": [-0.14, -0.08, -0.02, 0.08], "600 K": [-0.34, -0.22, -0.1, 0.04], "900 K": [-0.56, -0.38, -0.2, -0.01]}, "conductivity_mass_in_electron_masses": {"300 K": [3.5, 3.5, 3.5, 3.9], "600 K": [4.4, 4.4, 4.4, 5.0], "900 K": [5.8, 5.8, 5.9, 6.5]}, "seebeck_mass_in_electron_masses": {"300 K": [3.9, 3.9, 3.9, 3.6], "600 K": [3.6, 3.6, 3.6, 3.4], "900 K": [3.4, 3.4, 3.4, 3.3]}, "highest_power_factor_over_relaxation_time_1e10_W_per_m_K2_s": {"300 K": 8.5, "600 K": 15, "900 K": 18}, "doping_at_that_power_factor_per_cm3": {"300 K": 4e+20, "600 K": 8e+20, "900 K": 1e+21}, "seebeck_coefficient_at_that_power_factor_microvolt_per_K": {"300 K": 157, "600 K": 179, "900 K": 204}, "gap_of_these_bands_eV": 6.51}, "ground_state": {"method": "r²SCAN", "program": "dft", "energy_above_hull_meV_per_atom": 0, "magnetic_order": "none"}, "notes_on_the_results": {"notes": ["The bands are r²SCAN's, corrected by a fit to HSE06's own levels at 40 k-points. Near the edges the fit misses a point that is left out of it by about 3 meV, on average.", "The bands have a gap of 6.51 eV, against a gap of 5.42 eV in r²SCAN with spin–orbit coupling.", "Within 0.3 eV of their top, the valence bands have maxima at Γ (one valley) and at the zone-boundary point k = (0, 0.5, 0.5) (one valley, 0.14 eV lower). Here k is in the reciprocal axes of the conventional cell. Valleys with a barrier of under 15 meV between them count as one. Where two bands cross, the interpolation can make the crossing look like a valley.", "The sums count the calculated bands' states within 1.2 eV of the band edges, with BoltzTraP2's limit on the Fermi function's argument (fd._FD_XMAX) set to 60. For the second set, our script finds the mean squared velocity at each energy in bins of 0.005 meV, on up to eight randomly shifted k-meshes.", "BoltzTraP2 interpolated the bands from 834 k-points that symmetry leaves distinct, and misses further points near the edges by about 1 meV. The crystal's lattice planes lie up to 8.4 Å apart, so each k-point near a band edge was put on a line of 16 across the zone, at right angles to those planes. As a check, the sums were repeated with lines of half as many, and with a Fourier series that is smoother from one line to the next, each time with other random shifts. That changes the given tables of Seebeck coefficients and conductivities by 2% or less, with a coefficient's size taken as at least 86 μV/K and at most 500.", "The highest power factor is sought among the dopings of 10¹⁷ to 10²¹ per cm³ that give the coefficient the carriers' own sign, and leave the Fermi level within 0.5 eV of the gap. At 900 K it is still rising at one of those limits."]}, "run_times": {"this_property": ["r²SCAN+SOC single point with band energies, 6 runs (24 atoms, 45 k-points): from 25 s (bands at 7 k-points) to 47 s (bands at 64 k-points) on 16 vCPUs (AMD EPYC), summing to 3.9 min.", "Gaussian-process model of a hybrid's correction to the bands, 3 runs: 1 to 4 s each on 4 vCPUs (AMD EPYC), summing to 7 s.", "HSE06+SOC single point with band energies, 3 runs (24 atoms, 18 k-points, light settings): from 65 s to 90 s (both of those: bands at 9 k-points) on 32 vCPUs (AMD EPYC), summing to 3.9 min.", "r²SCAN+SOC single point with band energies, 7 runs (24 atoms, 45 k-points): from 51 s to 3.1 min (both of those: bands at 87 k-points) on 16 vCPUs (Intel Xeon), summing to 16 min.", "BoltzTraP2, band interpolation and Boltzmann transport, 3 runs (24 atoms, 20 bands): from 47 s (566 irreducible k-points) to 50 s (834 irreducible k-points) on 4 vCPUs (AMD EPYC), summing to 2.4 min.", "BoltzTraP2, band interpolation and search for valleys (24 atoms, 20 bands, 232 irreducible k-points): 7 s on 4 vCPUs (AMD EPYC).", "Together these used 7.6 vCPU-hours."]}}